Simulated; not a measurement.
{"formula": "Li4PtGeO6", "space_group": "C2", "property": "effective masses", "method": {"name": "r²SCAN without spin–orbit coupling or phonons, as the bare bands' conductivity masses, averaged over each edge's carriers at 300 K", "program": "The DFT code and BoltzTraP2 26.3.1"}, "notes": ["A carrier's mass is the harmonic mean over directions.", "The distance to the next band is the least at one k-point, among the states within 0.1 eV of the edge.", "Coordinates of k are in the reciprocal axes of the conventional cell.", "The remaining notes are on the crystal's structure and ground state.", "In our tests on compounds of Rh, Ir, Pd, Pt or Au with oxygen or a halogen, the gap in r²SCAN was typically 30 to 50% narrower than HSE06's, which may itself be too wide."], "caution": "Some of these results are doubtful; see the notes after them.", "structure": {"cell": {"a": 5.072, "b": 8.783, "c": 5.052, "beta": 109.72}, "sites": [["Li", "2a", 0, 0, 0], ["Li", "2a", 0, 0.324, 0], ["Li", "2a", 0, 0.6615, 0], ["Li", "2b", 0, 0.162, 0.5], ["Pt", "2b", 0, 0.4951, 0.5], ["Ge", "2b", 0, 0.8289, 0.5], ["O", "4c", 0.2234, 0.6701, 0.7294], ["O", "4c", 0.2353, 0.834, 0.2752], ["O", "4c", 0.2408, 0.9811, 0.7281]], "relaxed_in": "r²SCAN", "starting_structure": "a calculated one from the Open Quantum Materials Database"}, "values": {"electron_mass_mₑ": 3.7, "electron_masses_by_direction_mₑ": {"at 6° from [101]": 2.4, "along b": 4.3, "at 6° from [10−1]": 6.6}, "electron_density_of_states_mass_mₑ": 6.1, "effective_density_of_conduction_states_at_300_K_per_cm3": 3.8e+20, "conduction_bottom_at": "zone-boundary point k = (0, 1, 0.5)", "distance_to_the_next_conduction_band_eV": 0.18, "hole_mass_mₑ": 3.1, "hole_masses_by_direction_mₑ": {"along b": 2.9, "at 4° from [10−1]": 3.1, "at 4° from [101]": 3.4}, "hole_density_of_states_mass_mₑ": 3.2, "effective_density_of_valence_states_at_300_K_per_cm3": 1.4e+20, "valence_top_at": "zone-boundary point k = (0, 1, 0)", "distance_to_the_next_valence_band_eV": 0.21}, "ground_state": {"method": "r²SCAN", "program": "dft", "energy_above_hull_meV_per_atom": 0, "magnetic_order": "none"}, "notes_on_the_results": {"on_the_method": {"known_error": "We have no test on bands as narrow as its electrons' and holes', whose masses depend strongly on the functional, and whose real carriers often hop as small polarons."}}, "run_times": {"this_property": ["r²SCAN single point with band energies (12 atoms, 100 k-points, bands at 150 k-points): 23 s on 4 vCPUs (Intel Xeon).", "r²SCAN single point with band energies, 3 runs (12 atoms, 100 k-points): from 8 s to 11 s (both of those: bands at 320 k-points) on 16 vCPUs, summing to 30 s.", "BoltzTraP2, band interpolation and Boltzmann transport (12 atoms, 5 bands, 417 irreducible k-points): 7 s on 4 vCPUs (Intel Xeon).", "Together these used 10 vCPU-minutes."]}}